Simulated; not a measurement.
{"formula": "FrMnAtO6", "space_group": "P312", "property": "effective masses", "method": {"name": "r²SCAN+U without spin–orbit coupling or phonons, as the bare bands' conductivity masses, averaged over each edge's carriers at 300 K", "program": "The DFT code and BoltzTraP2 26.3.1"}, "notes": ["A carrier's mass is the harmonic mean over directions.", "The distance to the next band is the least at one k-point, among the states within 0.1 eV of the edge.", "The masses are averaged over magnetic domains.", "The moments are held in their order, which a real crystal may have lost at 300 K. Another order, even of nearly the same energy, can halve or double a heavy mass.", "Values are capped at 50 mₑ. A heavier mass is only rough, and the interpolation's noise can make it far too light.", "These masses can depend strongly on the U, and with the same U two codes differed by a quarter in one of our tests. Real carriers in such a crystal may hop as small polarons, which are left out.", "The remaining notes are on the crystal's structure and ground state.", "Nearly all the compounds of At and Fr from which the hull is built are copies of like elements' compounds, so a missing competing phase is likelier than usual.", "Spin–orbit coupling, left out unless a result names it, is strong in At. In our r²SCAN tests it raised four astatides' formation energies by 0.2 eV per At atom, lowered KAtF₄'s by as much, and narrowed the astatides' gaps by up to 0.9 eV.", "In our tests on oxides, the gap in r²SCAN with a U missed measured ones by 0.5 eV on average, and was about as often too wide as too narrow.", "r²SCAN+U can choose the wrong magnetic order, or give one to a crystal that really has none."], "caution": "Some of these results are doubtful; see the notes after them.", "values": {"electron_mass_mₑ": 1.2, "electron_masses_by_direction_mₑ": {"in the ab plane": 0.95, "along c": 2.0}, "electron_density_of_states_mass_mₑ": 1.1, "effective_density_of_conduction_states_at_300_K_per_cm3": 2.9e+19, "distance_to_the_next_conduction_band_of_its_spin_eV": 0.53, "hole_mass_mₑ": 27, "hole_masses_by_direction_mₑ": {"in the ab plane": 21, "along c": "over 50"}, "hole_density_of_states_mass_mₑ": 17, "effective_density_of_valence_states_at_300_K_per_cm3": 1.7e+21, "distance_to_the_next_valence_band_of_its_spin_eV": 0.12}, "structure": {"cell": {"a": 5.198, "c": 7.025}, "sites": [["Fr", "1a", 0, 0, 0], ["Mn", "1d", "1/3", "2/3", 0.5], ["At", "1f", "2/3", "1/3", 0.5], ["O", "6l", 0.3756, -0.0146, 0.6572]], "relaxed_in": "r²SCAN+U (U = 1.7 eV on Mn)", "starting_structure": "a guess, made by putting other elements into another crystal's structure, with its cell estimated from like compounds, by learned potentials and a fit to DFT's volumes"}, "ground_state": {"method": "r²SCAN+U", "program": "dft", "energy_above_hull_meV_per_atom": 102, "magnetic_order": "antiferromagnetic"}, "notes_on_the_results": {"notes": ["Holes: 20.8 mₑ in the ab plane and 76 along c, with a harmonic mean of 27.4. Their density-of-states mass, with all bands and valleys, is 16.6 mₑ. At the edge's own wavevector, the next band of its spin lies 0.20 eV lower. Among the states within 0.1 eV of the edge, that vertical distance falls to about 0.12 eV.", "The gap of these bands, 1.53 eV, is well under HSE06's, 2.57, but HSE06 can overstate the gaps of such compounds, so either may be the nearer.", "The magnetic cell is twice as large as the crystal's primitive cell. That folds the bands, so the next band can be the same one, brought from another wavevector."], "on_the_method": {"known_error": "We have no test on magnets or on bands as narrow as its holes', whose masses depend strongly on the functional and the U, and whose real carriers often hop as small polarons."}}, "run_times": {"this_property": ["r²SCAN+U single point with band energies, 6 runs (18 atoms, 162 k-points, spin-polarised): from 93 s (bands at 1 k-point) to 3.6 min (bands at 320 k-points) on 16 vCPUs, summing to 17 min.", "BoltzTraP2, band interpolation and Boltzmann transport (18 atoms, 16 bands, 373 irreducible k-points): 7 s on 4 vCPUs (AMD EPYC).", "Together these used 4.5 vCPU-hours."]}}